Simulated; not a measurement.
{"material": "Cr(110) on Sr-ended SrHfO₃(101) (orthorhombic perovskite structure)", "family": "metal films on oxides and halides", "design": {"metal": "Cr(110)", "substrate": "SrHfO3(101):Sr"}, "interface": "Cr(110) on Sr-ended SrHfO₃(101) (orthorhombic perovskite structure)", "metal_structure": "bcc", "model": "A clean film on a clean face, at 0 K. It is strained to a common cell with at least six of its atoms to a layer, and never to a smaller one or a multiple of that, even where the two lattices match, so it usually meets the face at many different sites. The work of adhesion is the work to part them, or twice the metal's surface energy if that is less. The contact angle follows from it by the Young–Dupré equation.", "method": "r²SCAN+rVV10 with PAW at 450 eV, in our DFT code. The learned potential PET-MAD searched for the face's reconstruction and the film's placing, and DFT relaxed the lowest that it found, with the ceramic's lower half held and the film's outer layers rigid. There is no dipole correction. Each material's crystal and surface energy, and an insulator's band edges, were calculated once beforehand, and aren't among this design's timed runs.", "check_against_measurements": {"summary": "The work of adhesion was compared with published wetting, mostly read at second hand (Harding 1970, Ogino 1973, Li 1992, Gladkikh 2015, and others). Nearly all is of liquid drops, whose works were divided by 0.78, the median ratio of the liquids' measured tensions to the calculated surface energies. On 46 pairs, changes were 0.73 J/m² off, against 0.84 for predicting none, but changes of substrate alone were no better than predicting none, and Fe, Co and Ni on silica came out about 1 J/m² too low. So the least change is supported only for a change of metal. A single contact angle, fitted to all pairs, does better, at 0.60. Pairs that reacted in the laboratory were left out, though some are allowed here, such as Ti on MgO. The angle was not scored, and the height and the barrier are unchecked. Three pairs that were found later, on Y₂O₃ and BaTiO₃, were missed by 0.4 to 0.6 J/m², and leave those figures nearly as they are. Only 16 of the listed crystals were compared, so the rest are unchecked, as are films of Sb, Bi and compounds.", "properties": {"work of adhesion": {"bar": "missed, with an error in a change of 0.73 J/m² where at most 0.45 was allowed, and 73% of signs right where 80% were needed", "least_change_taken_as_resolved": "0.8 J/m²"}}, "failed": {"a work of adhesion's change between two substrates": "an error in a change of 0.68 J/m², against a bar of 0.45 and 0.60 for predicting no change"}}, "known_limit": "The work to part is the strained film's, while the metal's surface energy is the unstrained one. The contact angle, the cap on the work of adhesion and any interface energy therefore mix the two, and may be biased where the strain changes the film's area by over 5%, as it does in this cell. The size of that bias wasn't calculated.", "warnings": ["This face's ending names its highest atoms, or an ionic crystal's highest cation, which needn't make up its whole outer plane.", "To fit the cell, the film is strained by over 7% in one direction, far more than a thick film would hold. The work to part is that strained film's, while the metal's surface energy, which sets the contact angle and caps the work of adhesion, is the unstrained one.", "This method makes chromium far too magnetic, with 2.4 to 2.8 μB inside test films and a lattice constant of 2.945 Å in our DFT code, and 2.7 μB and 2.950 Å for the crystal in VASP, against a measured 0.62 μB and 2.884 Å (as quoted by Harris-Lee et al. 2021, arXiv:2103.02532). Held nonmagnetic, in cells of other strains, its surface energy was a quarter higher, and its work to part about 0.1 J/m² higher on three oxides and 1.0 higher on one nitride. So its values needn't be real chromium's.", "The pair was screened for reactions by a potential with no spin, which can miss this metal's."], "caution": "Some of these results are doubtful; see the notes after them.", "work_of_adhesion_J_per_m2": 1.75, "work_to_part_J_per_m2": 1.75, "work_to_part_before_sides_relax_J_per_m2": 2.52, "work_to_part_by_PET_MAD_J_per_m2": 1.23, "given_back_as_sides_relax_J_per_m2": {"film": 0.56, "ceramic": 0.21}, "contact_angle_degrees": 116, "metal_surface_energy_J_per_m2": 3.13, "ceramic_surface_energy_mean_of_both_faces_J_per_m2": 1.5, "first_layer_above_highest_ceramic_atom_angstrom": 2.57, "first_layer_to_nearest_ceramic_atom": {"Cr–O": {"least_angstrom": 1.93, "mean_angstrom": 3.14, "film_atoms": 12, "film_atoms_near_the_least": 4, "near_means_within_angstrom": 0.35}, "Cr–Hf": {"least_angstrom": 3.99, "mean_angstrom": 4.96, "film_atoms": 12, "film_atoms_near_the_least": 4, "near_means_within_angstrom": 0.35}, "Cr–Sr": {"least_angstrom": 3.12, "mean_angstrom": 3.33, "film_atoms": 12, "film_atoms_near_the_least": 10, "near_means_within_angstrom": 0.35}}, "in_the_top_angstrom_of_a_cell_of_the_bare_face": "4 O and 4 Sr", "area_angstrom2": 66.4, "film_principal_strains": [-0.0229, -0.0768], "angle_as_laid_between_film_shortest_in_plane_bond_and_face_shortest_repeat_degrees": 33.7, "k_mesh": [3, 3, 1], "electron_barrier_with_HSE06_edges_eV": 1.83, "ceramic_HSE06_gap_on_its_mesh_eV": 5.88, "barrier_range_over_the_middle_atoms_eV": 0.39, "barrier_definition": "The bulk's HSE06 conduction edge, lined up on the electrostatic potential at the slab's middle atoms, less the slab's r²SCAN+rVV10 Fermi level. The range is the span of those atoms' line-ups. That span is between single sites of a thin, relaxed slab, and isn't the mean's error. In 173 test designs the innermost atoms alone moved the mean by at most about 0.25 eV.", "bulk_HSE06_and_r2SCAN_edges_seconds_on_16_CPUs": 79, "crystals": ["SrHfO₃ is indexed in Pnma, with a = 5.781 Å, b = 8.139 Å, c = 5.754 Å, as DFT relaxed it. It started from the Materials Project's entry mp-3378, which PET-MAD relaxed first."], "structure_relaxed_by_PET_MAD": {"cell_angstrom": [[0.0, 8.139, 0.0], [-8.156, 0.0, 0.0], [0.0, 0.0, 30.177]], "elements": ["O", "O", "O", "O", "Hf", "Hf", "Hf", "Hf", "O", "O", "O", "O", "Sr", "Sr", "O", "O", "O", "O", "Sr", "Sr", "O", "O", "O", "O", "Hf", "Hf", "Hf", "Hf", "O", "O", "O", "O", "Sr", "Sr", "O", "O", "O", "O", "Sr", "Sr", "O", "O", "O", "O", "Hf", "Hf", "Hf", "Hf", "O", "O", "O", "O", "Sr", "Sr", "O", "O", "O", "O", "Sr", "Sr", "Cr", "Cr", "Cr", "Cr", "Cr", "Cr", "Cr", "Cr", "Cr", "Cr", "Cr", "Cr", "Cr", "Cr", "Cr", "Cr", "Cr", "Cr", "Cr", "Cr", "Cr", "Cr", "Cr", "Cr", "Cr", "Cr", "Cr", "Cr", "Cr", "Cr", "Cr", "Cr", "Cr", "Cr", "Cr", "Cr", "Cr", "Cr", "Cr", "Cr", "Cr", "Cr", "Cr", "Cr", "Cr", "Cr", "Cr", "Cr"], "positions_angstrom": [[-6.122, 2.038, 5.5], [-4.033, 4.129, 5.71], [-4.033, 8.087, 5.711], [-1.865, 6.107, 5.634], [-6.05, 0.064, 5.914], [-2.015, 8.111, 5.94], [-2.015, 4.103, 5.939], [-6.05, 4.012, 5.914], [-2.011, 2.037, 6.118], [-8.111, 0.047, 6.132], [-8.111, 4.029, 6.132], [-6.13, 6.108, 6.062], [-4.105, 6.106, 7.646], [-8.143, 6.106, 7.68], [-5.843, 3.756, 7.849], [-5.844, 0.319, 7.849], [-2.254, 7.852, 7.866], [-2.255, 4.36, 7.866], [-8.049, 2.038, 7.774], [-3.907, 2.037, 7.86], [-1.764, 2.035, 9.518], [-8.105, 4.385, 9.659], [-8.106, 7.824, 9.66], [-5.722, 6.105, 9.631], [-1.977, 0.008, 9.923], [-6.075, 0.005, 9.916], [-6.074, 4.066, 9.916], [-1.978, 4.063, 9.923], [-6.416, 2.035, 10.115], [-4.029, 0.302, 10.154], [-4.029, 3.768, 10.154], [-2.215, 6.104, 10.237], [-0.041, 6.106, 11.787], [-4.142, 6.105, 11.821], [-1.685, 3.801, 11.964], [-1.684, 0.27, 11.962], [-6.318, 7.878, 11.969], [-6.325, 4.33, 11.969], [-3.941, 2.034, 11.985], [-8.027, 2.037, 12.006], [-5.927, 2.034, 13.797], [-4.004, 4.231, 13.672], [-4.0, 7.966, 13.672], [-1.746, 6.103, 13.834], [-6.041, 8.116, 14.008], [-6.046, 4.091, 14.008], [-1.971, -0.002, 13.998], [-1.975, 4.07, 13.998], [-2.102, 2.035, 14.168], [-8.077, 0.119, 14.318], [-8.082, 3.93, 14.33], [-6.169, 6.104, 14.283], [-4.067, 6.118, 15.808], [-0.032, 6.077, 15.878], [-5.663, 3.943, 16.082], [-5.646, 0.143, 16.083], [-2.322, 8.016, 16.07], [-2.352, 4.21, 16.073], [-8.019, 2.005, 15.94], [-3.969, 2.052, 15.854], [-8.065, 7.879, 18.73], [-8.093, 11.951, 18.731], [-10.501, 8.146, 17.924], [-10.541, 12.305, 17.933], [-13.783, 8.225, 17.942], [-13.81, 12.219, 17.932], [-6.683, 9.915, 18.721], [-6.635, 5.838, 18.655], [-9.536, 9.9, 18.664], [-9.474, 5.837, 18.712], [-12.147, 10.308, 18.821], [-12.147, 6.232, 18.814], [-8.089, 9.89, 20.627], [-8.077, 5.822, 20.625], [-10.802, 9.848, 20.616], [-10.799, 5.783, 20.619], [-13.524, 9.855, 20.613], [-13.52, 5.782, 20.606], [-6.689, 7.839, 20.586], [-6.697, 11.926, 20.586], [-9.472, 7.851, 20.585], [-9.479, 11.909, 20.584], [-12.16, 7.865, 20.398], [-12.163, 11.936, 20.401], [-8.084, 7.836, 22.595], [-8.084, 11.906, 22.595], [-10.803, 7.836, 22.595], [-10.803, 11.906, 22.595], [-13.522, 7.836, 22.595], [-13.522, 11.906, 22.595], [-6.724, 9.871, 22.595], [-6.724, 5.801, 22.595], [-9.443, 9.871, 22.595], [-9.443, 5.801, 22.595], [-12.162, 9.871, 22.595], [-12.162, 5.801, 22.595], [-8.084, 9.871, 24.677], [-8.084, 5.801, 24.677], [-10.803, 9.871, 24.677], [-10.803, 5.801, 24.677], [-13.522, 9.871, 24.677], [-13.522, 5.801, 24.677], [-6.724, 7.836, 24.677], [-6.724, 11.906, 24.677], [-9.443, 7.836, 24.677], [-9.443, 11.906, 24.677], [-12.162, 7.836, 24.677], [-12.162, 11.906, 24.677]]}, "structure_relaxed_by_DFT": {"cell_angstrom": [[0.0, 8.139, 0.0], [-8.156, 0.0, 0.0], [0.0, 0.0, 30.177]], "elements": ["O", "O", "O", "O", "Hf", "Hf", "Hf", "Hf", "O", "O", "O", "O", "Sr", "Sr", "O", "O", "O", "O", "Sr", "Sr", "O", "O", "O", "O", "Hf", "Hf", "Hf", "Hf", "O", "O", "O", "O", "Sr", "Sr", "O", "O", "O", "O", "Sr", "Sr", "O", "O", "O", "O", "Hf", "Hf", "Hf", "Hf", "O", "O", "O", "O", "Sr", "Sr", "O", "O", "O", "O", "Sr", "Sr", "Cr", "Cr", "Cr", "Cr", "Cr", "Cr", "Cr", "Cr", "Cr", "Cr", "Cr", "Cr", "Cr", "Cr", "Cr", "Cr", "Cr", "Cr", "Cr", "Cr", "Cr", "Cr", "Cr", "Cr", "Cr", "Cr", "Cr", "Cr", "Cr", "Cr", "Cr", "Cr", "Cr", "Cr", "Cr", "Cr", "Cr", "Cr", "Cr", "Cr", "Cr", "Cr", "Cr", "Cr", "Cr", "Cr", "Cr", "Cr"], "positions_angstrom": [[-6.122, 2.038, 5.5], [-4.033, 4.129, 5.71], [-4.033, 8.087, 5.711], [-1.865, 6.107, 5.634], [-6.05, 0.064, 5.914], [-2.015, 8.111, 5.94], [-2.015, 4.103, 5.939], [-6.05, 4.012, 5.914], [-2.011, 2.037, 6.118], [-8.111, 0.047, 6.132], [-8.111, 4.029, 6.132], [-6.13, 6.108, 6.062], [-4.105, 6.106, 7.646], [-8.143, 6.106, 7.68], [-5.843, 3.756, 7.849], [-5.844, 0.319, 7.849], [-2.254, 7.852, 7.866], [-2.255, 4.36, 7.866], [-8.049, 2.038, 7.774], [-3.907, 2.037, 7.86], [-1.764, 2.035, 9.518], [-8.105, 4.385, 9.659], [-8.106, 7.824, 9.66], [-5.722, 6.105, 9.631], [-1.977, 0.008, 9.923], [-6.075, 0.005, 9.916], [-6.074, 4.066, 9.916], [-1.978, 4.063, 9.923], [-6.416, 2.035, 10.115], [-4.029, 0.302, 10.154], [-4.029, 3.768, 10.154], [-2.215, 6.104, 10.237], [-0.04, 6.097, 11.79], [-4.153, 6.094, 11.823], [-1.678, 3.782, 11.941], [-1.674, 0.261, 11.944], [-6.334, 7.855, 11.947], [-6.333, 4.33, 11.948], [-3.932, 2.029, 11.997], [-8.02, 2.024, 12.028], [-5.887, 2.014, 13.733], [-4.011, 4.261, 13.654], [-4.01, 7.915, 13.655], [-1.71, 6.084, 13.798], [-6.059, 8.1, 14.001], [-6.059, 4.067, 14.002], [-1.97, -0.022, 13.987], [-1.97, 4.051, 13.987], [-2.177, 2.014, 14.107], [-8.087, 0.175, 14.322], [-8.087, 3.853, 14.315], [-6.24, 6.083, 14.259], [-4.071, 6.073, 15.724], [-0.071, 6.09, 15.928], [-5.678, 3.87, 16.036], [-5.674, 0.126, 16.036], [-2.321, 7.944, 16.027], [-2.322, 4.192, 16.027], [-7.986, 2.021, 16.024], [-3.991, 2.0, 15.785], [-8.089, 8.09, 18.955], [-8.09, 12.154, 18.956], [-10.654, 8.046, 17.943], [-10.653, 12.207, 17.941], [-13.675, 8.122, 17.952], [-13.673, 12.131, 17.954], [-6.694, 10.122, 18.991], [-6.698, 6.052, 18.925], [-9.49, 10.122, 18.939], [-9.477, 6.053, 18.981], [-12.158, 10.114, 18.903], [-12.173, 6.049, 18.886], [-8.089, 10.112, 21.039], [-8.088, 6.042, 21.035], [-10.811, 10.107, 21.035], [-10.814, 6.038, 21.038], [-13.519, 10.107, 21.044], [-13.523, 6.037, 21.023], [-6.707, 8.071, 21.012], [-6.706, 12.151, 21.012], [-9.471, 8.08, 21.013], [-9.471, 12.142, 21.013], [-12.167, 8.07, 20.921], [-12.166, 12.142, 20.919], [-8.088, 8.07, 23.14], [-8.088, 12.14, 23.14], [-10.807, 8.07, 23.14], [-10.807, 12.14, 23.14], [-13.526, 8.07, 23.14], [-13.526, 12.14, 23.14], [-6.729, 10.105, 23.14], [-6.729, 6.036, 23.14], [-9.448, 10.105, 23.14], [-9.448, 6.036, 23.14], [-12.166, 10.105, 23.14], [-12.166, 6.036, 23.14], [-8.088, 10.105, 25.222], [-8.088, 6.036, 25.222], [-10.807, 10.105, 25.222], [-10.807, 6.036, 25.222], [-13.526, 10.105, 25.222], [-13.526, 6.036, 25.222], [-6.729, 8.07, 25.222], [-6.729, 12.14, 25.222], [-9.448, 8.07, 25.222], [-9.448, 12.14, 25.222], [-12.166, 8.07, 25.222], [-12.166, 12.14, 25.222]]}, "notes_on_the_results": {"warnings": ["The first layer has been pulled out of shape. For 4 of its 12 Cr, the nearest atom of the film's other layers is 3.28 to 3.29 Å away, against 2.49 Å as it was laid. Parting the film just behind that layer wasn't calculated."]}, "run_times": ["search of a film's placings with PET-MAD (108 atoms): 123 s on 16 vCPUs (AMD EPYC).", "r²SCAN+rVV10 relaxation of a slab in our DFT code (108 atoms): 809 s on 60 vCPUs (AMD EPYC).", "r²SCAN+rVV10 relaxation of a slab in our DFT code, 4 runs (48 to 60 atoms): 59 to 544 s each on 16 vCPUs (AMD EPYC).", "r²SCAN+rVV10 levels of a slab in our DFT code (108 atoms): 134 s on 60 vCPUs (AMD EPYC)."]}